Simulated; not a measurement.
{"what": "Modifying a surface, as before an etch: O replaced by 2 F, on fluorinated wurtzite ZnO(0001), with 5.6 bridging F per nm²", "coverage": "6 exchanges in the cell, which is 5.5 per nm², or 1/2 for each (1×1) cell of the unreconstructed face", "series": "The coverage changes, through 1, 2, 3, 4 and 6 in the cell.", "method": "Plane-wave PAW DFT in our DFT code, with a smooth cutoff centred on 570 eV, a Γ-centred 2×2 mesh, a dipole correction, and Gaussian smearing of 0.02 eV, extrapolated to zero. Slabs and gases were relaxed in r²SCAN+rVV10. RPBE, rev-vdW-DF2 and HSE06 are single points on the r²SCAN+rVV10 structures and lattice, and of those only rev-vdW-DF2 has dispersion. The cell keeps the untreated lattice, so a modified layer can be strained. Energies have no zero-point, thermal or spin–orbit terms, and none is a barrier. Each slab's energy had a search for lower electronic states, spin-polarised ones included (a lighter one in HSE06). Each gas is the lowest of a few shapes, in each functional's own lowest spin, which needn't be the measured ground state.", "starting_surface": "Zn₄₈F₆H₆O₄₈, over 108.1 Å². The slab was cut from the bulk crystal, with 4 bilayers, of which the lowest 2 are held. It has one F for every two top Zn, at places that were sought with the learned potential PET-MAD and ranked in r²SCAN+rVV10. Its back has H on half of the O, which fills its bands. The slab is undoped, so the field of the crystal's spontaneous polarisation isn't screened by carriers.", "search": "Basin hopping with short anneals, on the learned potentials PET-MAD-XS and PET-MAD-S (1.6), which have no spin, tried 18,909 structures, with the added atoms on the surface, in its bonds and beneath it. From the lowest, 200 more were tried on another learned potential. The surface's own atoms could move, but none was added or lost beyond the exchange, which fixes only the net composition. A structure didn't count if a molecule had come off, if two like added atoms had bonded, if one lay among the held atoms, or if it stood over 6 Å above the starting top. DFT calculated 20 of them and relaxed 17, with PET-MAD-S choosing the optimiser's steps. The lowest in this cell needn't be the real surface's form, nor one that it can reach.", "known_errors": "This surface's values haven't been checked against measurements. On elemental metals, r²SCAN+rVV10 overbound 14 measured adatoms by a mean 12% of their bonds (0.41 eV), and RPBE erred by 5%. Against nine measured enthalpies of reactions among main-group gases, the bare electronic energies were off by a mean 2% (0.16 eV) in r²SCAN+rVV10, 8% in RPBE, 5% in rev-vdW-DF2 and 2% in HSE06. Against four of tungsten's fluorides, which also lack spin–orbit coupling, r²SCAN+rVV10 overbound by a mean 7% (0.9 eV). Removal energies haven't been checked against measurements, and aren't etch rates. They can jump by several eV between coverages, with how well the hole heals. Of about 1,600 whose remaining atoms another calculation also reached, a fifth were over 10% lower with the rest in its lowest known form. RPBE's removal energies can be far below the others'. In one test each on Si, TiN and HfO₂, relaxing the slabs in RPBE at its own volume raised them by 1, 5 and 19% (up to 0.65 eV), which closed under a fifth of that difference. A second search, twice as hard and from another seed, ended over 0.05 eV a cell above or below the first in 3 of 78 plain overlayers, and in 33 of 76 rebuilt layers. Those 33 differed by a median 3% of the mean reaction energy (0.04 eV), and four by over 10%. On the same structures and one k-point, VASP differed from our DFT code by a mean 0.7% in both 173 reaction energies (0.01 eV) and 100 removal energies (0.03 eV). Lower structures can still have been missed. A rebuilt layer's shift of levels depends on the structure that its search ended in, which all the methods share. In 76 such layers a second search moved it by a mean 22% (0.24 eV) in r²SCAN+rVV10, and by up to 2 eV, with a change of sign. It moved 78 plain overlayers' shifts by a mean 4%, and seven of those by 0.05 to 0.5 eV.", "lowest_structure_in_r²SCAN+rVV10": "Back bonds broken in the cell, besides those of the atoms that were exchanged: 0. Added atoms that lie beneath a neighbour: 6.", "reaction_energies_eV (negative is downhill)": [{"reaction": "O(surface) + 2 HF(g) → 2 F(surface) + H₂O(g)", "mean_from_the_starting_surface": {"r²SCAN+rVV10": -1.79, "RPBE": -1.25, "rev-vdW-DF2": -1.46, "HSE06": -1.54}, "methods_on_its_sign": "they agree", "mean_from_4_to_6_in_the_cell": {"r²SCAN+rVV10": -1.79, "RPBE": -1.24, "rev-vdW-DF2": -1.46, "HSE06": -1.53}}, {"reaction": "O(surface) + F₂(g) → 2 F(surface) + 1/2 O₂(g)", "mean_from_the_starting_surface": {"r²SCAN+rVV10": -4.93, "RPBE": -4.28, "rev-vdW-DF2": -4.45, "HSE06": -4.74}, "methods_on_its_sign": "they agree"}], "taking_off_an_atom": {"about": "The energy to take one atom of the surface into the gas, alone or with ligands from within 5 Å. PET-MAD-S ranked up to 12 unlike atoms that have enough within that reach, mostly with only their own and the nearest others, and DFT relaxed what the easiest of those left behind. That had no further search, so each value is an upper bound on its reaction's energy in this cell. A lone atom was taken from a modified site. Bonds and moves are net changes, since a like atom can drop into the hole. Only these products were tried.", "from_this_surface": [{"leaves_as": "ZnF₂(g)", "its_unpaired_electrons_in_r²SCAN+rVV10": 0, "energy_eV": {"r²SCAN+rVV10": 4.08, "RPBE": 2.07, "rev-vdW-DF2": 3.26, "HSE06": 3.1}, "methods_on_the_sign": "they agree", "bonds_cut": {"Zn–O": 1, "Zn–F": 7}, "net_bonds_gained_by_the_rest": {"Zn–F": -1}, "its_ligands": "It had 2 of its 2 ligands already.", "atoms_tried": 5, "largest_move_of_the_rest_Å": 0.34}]}, "the_modified_layer": {"about": "All in r²SCAN+rVV10, as means over each group. For the surface's own atoms, two numbers are the values before and after the modification. Bonds are judged by distance. A back bond joins two of the starting surface's atoms, other than H and terminal groups, and counts as broken once it's 25% longer or another atom has gone into it. ICOHP (more negative for a stronger covalent bond, and not a bond energy) and the bond order ICOBI come from our DFT code's own, still provisional projection, and compare only between bonds of the same elements. Bader's charges are left out where their basins are in doubt. Löwdin's depend on the projection, and show only trends.", "added_atoms": [{"atoms": "6 F, bonded to 4 Zn, with at least one of those over 0.6 Å above it", "height_over_those_Å": -0.38, "Bader_charge_e": -0.79, "Löwdin_charge_e": -0.73, "F–Zn": {"length_Å": 2.194, "range_Å": [1.96, 2.36], "ICOHP_eV": -0.88, "ICOBI": 0.09}}, {"atoms": "6 F, bonded to 3 Zn", "height_over_those_Å": 0.93, "Bader_charge_e": -0.76, "Löwdin_charge_e": -0.72, "F–Zn": {"length_Å": 2.074, "range_Å": [1.98, 2.15], "ICOHP_eV": -1.18, "ICOBI": 0.13}}], "lowest_and_highest_added_atom_over_the_starting_top_Å": [-2.01, 0.14], "mean_distance_to_the_nearest_like_added_atom_Å": {"F": 2.7}, "the_surface's_atoms": [{"atoms": "6 Zn, bonded to 1 F of the added atoms", "rise_Å": -0.09, "Bader_charge_e": [1.29, 1.32], "change_of_Löwdin_charge_e": 0.02, "back_bonds_an_atom": {"before": 4.0, "kept": 3.0, "lost_in_the_exchange": 1.0}, "kept_back_bonds": {"to": "O", "length_Å": [1.971, 1.946], "ICOHP_eV": [-2.04, -2.17], "ICOBI": [0.254, 0.275]}}, {"atoms": "4 Zn, bonded to 2 F of the added atoms", "rise_Å": 0.19, "Bader_charge_e": [1.37, 1.43], "change_of_Löwdin_charge_e": 0.03, "back_bonds_an_atom": {"before": 5.0, "kept": 4.0, "lost_in_the_exchange": 1.0}, "kept_back_bonds": {"to": "F, O", "length_Å": [2.103, 2.083], "ICOHP_eV": [-1.37, -1.42], "ICOBI": [0.18, 0.181]}}, {"atoms": "4 Zn, bonded to 3 F of the added atoms", "rise_Å": 0.37, "Bader_charge_e": [1.35, 1.45], "change_of_Löwdin_charge_e": 0.05, "back_bonds_an_atom": {"before": 4.5, "kept": 3.0, "lost_in_the_exchange": 1.5}, "kept_back_bonds": {"to": "F, O", "length_Å": [2.058, 2.022], "ICOHP_eV": [-1.54, -1.61], "ICOBI": [0.199, 0.202]}}, {"atoms": "4 Zn, bonded to 4 F of the added atoms", "rise_Å": 0.56, "Bader_charge_e": [1.32, 1.47], "change_of_Löwdin_charge_e": 0.06, "back_bonds_an_atom": {"before": 4.0, "kept": 2.0, "lost_in_the_exchange": 2.0}, "kept_back_bonds": {"to": "F, O", "length_Å": [2.003, 2.005], "ICOHP_eV": [-1.7, -1.68], "ICOBI": [0.216, 0.21]}}], "broken_back_bonds_in_the_cell": 0}, "levels_eV": {"about": "The edges are the highest filled and lowest empty levels on the mesh, from the vacuum over the top face. The whole slab's are often states of its untreated back, so the upper half's take only levels with a third or more of their weight above about the starting slab's middle, and can jump by 1 eV or more as a level crosses that share. They are a thin slab's, which may be surface states, and aren't the bulk's ionisation energy or electron affinity.", "edges": {"r²SCAN+rVV10": {"before": {"whole_slab": [-6.83, -5.19], "upper_half": [-6.83, -5.19]}, "after": {"whole_slab": [-7.83, -6.04], "upper_half": [-7.83, -6.04]}}, "HSE06": {"before": {"whole_slab": [-7.66, -4.72], "upper_half": [-7.66, -4.72]}, "after": {"whole_slab": [-8.81, -5.72], "upper_half": [-8.81, -4.56]}}}, "rise_of_the_vacuum_level_over_the_held_atoms'_potential": {"r²SCAN+rVV10": 0.98, "RPBE": 0.91, "rev-vdW-DF2": 0.88, "HSE06": 1.13}}, "other_structures": {"others_that_r²SCAN+rVV10_relaxed_to_within_0.01_to_0.2_eV_a_cell": 7}, "structure": {"about": "Relaxed in r²SCAN+rVV10, in Cartesian Å, and without its 54 deepest atoms.", "cell": [[11.174, 0.0, 0.0], [-5.587, 9.677, 0.0], [0.0, 0.0, 30.0]], "added": ["F 2.80 8.08 12.78", "F -2.78 8.08 12.78", "F 8.11 1.69 12.74", "F 2.52 1.69 12.74", "F 2.86 4.66 12.69", "F 8.44 4.66 12.69", "F 7.42 3.25 10.67", "F 1.83 3.25 10.67", "F 4.58 4.82 10.66", "F -1.00 4.82 10.66", "F 4.53 7.97 10.63", "F -1.06 7.97 10.63"], "others": ["F 5.38 9.46 12.67", "F -0.21 9.46 12.67", "F 5.37 6.44 12.63", "F -0.21 6.44 12.63", "F 5.63 3.35 12.62", "F 0.05 3.35 12.62", "Zn 3.55 6.45 11.86", "Zn 9.31 3.09 11.86", "Zn -2.03 6.45 11.86", "Zn 3.72 3.09 11.86", "Zn 6.52 4.90 11.82", "Zn 0.93 4.90 11.82", "Zn 9.13 0.07 11.76", "Zn 3.54 0.07 11.76", "Zn 6.53 8.04 11.74", "Zn 0.95 8.04 11.74", "Zn 0.76 1.43 11.72", "Zn 6.35 1.43 11.72", "O 1.81 6.39 10.89", "O 7.40 6.39 10.89", "O 10.14 1.61 10.86", "O 4.55 1.61 10.86", "O -3.81 9.63 10.82", "O 1.78 9.63 10.82", "Zn 1.79 6.42 8.97", "Zn 7.38 6.42 8.97", "Zn 10.14 1.57 8.93", "Zn 4.56 1.57 8.93", "Zn -3.79 9.63 8.92", "Zn 1.79 9.63 8.92", "Zn 7.38 3.17 8.71", "Zn 1.79 3.17 8.71", "Zn 4.56 4.81 8.68", "Zn -1.03 4.81 8.68", "Zn 4.56 8.05 8.66", "Zn -1.03 8.05 8.66", "O 6.46 4.82 8.22", "O 0.87 4.82 8.22", "O 0.83 1.56 8.22", "O 6.42 1.56 8.22", "O 6.46 8.01 8.21", "O 0.87 8.01 8.21", "O 9.24 3.18 8.15", "O 3.65 3.18 8.15", "O -1.96 9.67 8.15", "O 3.63 9.67 8.15", "O 3.61 6.42 8.15", "O -1.98 6.42 8.15"]}, "run_times": ["r²SCAN+rVV10 relaxation of the starting surface in our DFT code, with other functionals' single points (108 atoms): 796 s on 16 vCPUs (AMD EPYC).", "r²SCAN+rVV10 relaxations of a gas in our DFT code, with other functionals' single points, 5 runs (2 to 3 atoms): 143 to 1,851 s each on 8 vCPUs (AMD EPYC, Intel Xeon).", "r²SCAN+rVV10 relaxations with the treatment undone, in our DFT code (108 atoms): 396 s on 16 vCPUs (Intel Xeon).", "HSE06 single points in our DFT code, from r²SCAN+rVV10's states (108 atoms): 33 s on one H200.", "basin hopping on the learned potentials PET-MAD-XS and PET-MAD-S (1.6), 2 runs (114 atoms): 2,834 to 3,470 s each on 16 vCPUs (AMD EPYC).", "random changes to structures, with no calculation: 8 s on 4 vCPUs (AMD EPYC).", "relaxations with a learned potential, and not DFT (114 atoms): 21 s on one shared H100.", "r²SCAN+rVV10 relaxations of a coverage's candidates in our DFT code, with other functionals' single points (114 atoms): 2,393 s on 16 vCPUs (Intel Xeon).", "r²SCAN+rVV10 relaxations of the surfaces that products leave behind, in our DFT code, with other functionals' single points (111 atoms): 819 s on 16 vCPUs (Intel Xeon).", "HSE06 single points in our DFT code, from r²SCAN+rVV10's states (114 atoms): 2,035 s on 32 vCPUs (AMD EPYC 9755)."]}